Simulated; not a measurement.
{"formula": "CoGa2TiO6", "space_group": "R3", "property": "lattice thermal conductivity", "of": {"temperature_K": 600}, "method": {"name": "the phonons' Boltzmann equation with three-phonon, four-phonon and isotope scattering but none by spins, and wave-like tunnelling between branches, on forces from r²SCAN+U", "program": "The DFT code, phono3py 4.13 and FourPhonon 1.3, with our own scripts for the force constants", "known_error": "In our test of r²SCAN near 300 K on 7 crystals with such strongly damped phonons, it was typically a factor of 1.4 from the measured value, and mostly too low. None of those was a metal or a magnet, or held hydrogen."}, "notes": ["The crystal is taken as perfectly ordered, and any mixing of its elements on one kind of site, as in a solid solution, would usually lower the conductivity, and greatly if their masses differ widely.", "The conductivity is a mean over directions, for the perfect lattice as it is at 0 K, whether or not that survives to this temperature.", "The force constants were fitted to the forces in 70 randomly displaced supercells, with Born charges found by perturbation theory with PBEsol+U, on the crystal as relaxed in that, with a U of 3.32 eV on Co.", "The forces are those of the antiferromagnetic state that was calculated, at 0 K. Heat that the spins carry is left out, and so is their scattering of phonons. That scattering would lower the lattice's part, above all where the spins are disordered. In our test at 300 K, MnF₂, MnO and MnTe, and NiO and Fe₂O₃ with a U, came out at 0.7 to 1.4 times their measured conductivities, but Cr₂O₃ at 3.4 times.", "The strongest bonds set the cubic forces' share, which says little of a loosely held atom.", "The carriers' medians are weighted by the heat that each mode carries, and that of the free path needn't be the product of the other two. These medians follow whichever modes still carry the heat, so more scattering can raise them.", "Branches are counted from the lowest at each wavevector.", "The phonons' mesh has 1,089 wavevectors, and a listed mode's share of the heat is that of all its equivalent wavevectors together. The modes nearest Γ also stand for the longer waves that the mesh misses, so their shares, and those of the lowest frequencies, depend on the mesh.", "Tunnelling between branches is in the conductivity, and is left out of the shares of the heat and of the medians.", "An element's sites are numbered in the order in which the structure lists them.", "The heat capacity and the diffusivity too are the vibrations' alone.", "Wavevectors q are in the reciprocal axes of the conventional cell.", "The remaining notes are on the crystal's structure and ground state.", "In our tests on oxides, the gap in r²SCAN with a U missed measured ones by 0.5 eV on average, and was about as often too wide as too narrow.", "r²SCAN+U can choose the wrong magnetic order, or give one to a crystal that really has none."], "caution": "Some of these results are doubtful; see the notes after them.", "structure": {"cell": {"a": 5.047, "c": 13.611}, "sites": [["Co", "3a", 0, 0, 0], ["Ga", "3a", 0, 0, 0.2161], ["Ga", "3a", 0, 0, 0.7122], ["Ti", "3a", 0, 0, 0.5042], ["O", "9b", -0.0004, 0.3151, 0.1124], ["O", "9b", 0.049, 0.6857, 0.2751]], "relaxed_in": "r²SCAN+U (U = 2.3 eV on Co and 1.4 eV on Ti)", "starting_structure": "a calculated one from the Alexandria database"}, "values": {"conductivity_W_per_m_K": 3.7, "conductivity_by_axis_W_per_m_K": {"a": 3.7, "b": 3.7, "c": 3.9}, "isotopically_pure_conductivity_W_per_m_K": 3.8, "conductivity_in_100_nm_grains_W_per_m_K": 3.1, "frequency_below_which_heat_is_carried_in_100_nm_grains_cm-1": {"50%": 90, "90%": 228}, "percent_of_heat_by_the_lowest_three_branches_in_100_nm_grains": 74, "lattice_thermal_diffusivity_mm2_per_s": 0.98, "isochoric_heat_capacity_MJ_per_m3_K": 3.83, "heat_carriers": {"median_free_path_nm": 16, "median_speed_km_per_s": 3.8, "median_lifetime_ps": 3.6, "percent_of_heat_capacity_that_carries_half_the_heat": 0.44}, "frequency_below_which_heat_is_carried_cm-1": {"50%": 75, "90%": 209}, "percent_of_heat_by_frequency_cm-1": {"0 to 50": 19, "50 to 100": 47, "100 to 150": 14, "150 to 200": 8, "200 to 250": 5, "250 to 300": 1, "300 to 350": 1, "over 350": 4}, "percent_of_heat_by_branch": {"1": 17, "2": 35, "3": 29, "4": 2, "5": 2, "6": 3, "7 to 30": 13}, "modes_that_carry_the_most_heat": [{"branch": 3, "at": "q = (1/11, 0, 0)", "equivalent_wavevectors": 6, "frequency_cm-1": 55, "speed_km_per_s": 7.9, "lifetime_ps": 11, "percent_of_heat": 8.8}, {"branch": 3, "at": "q = (0, 0, 1/3)", "equivalent_wavevectors": 2, "frequency_cm-1": 61, "speed_km_per_s": 7.2, "lifetime_ps": 16, "percent_of_heat": 5.0}, {"branch": 2, "at": "q = (1/11, 0, 1/3)", "equivalent_wavevectors": 6, "frequency_cm-1": 46, "speed_km_per_s": 4.2, "lifetime_ps": 20, "percent_of_heat": 4.7}, {"branch": 2, "at": "q = (1/11, 0, 0)", "equivalent_wavevectors": 6, "frequency_cm-1": 28, "speed_km_per_s": 4.0, "lifetime_ps": 21, "percent_of_heat": 4.4}, {"branch": 3, "at": "q = (1/11, 0, 1/3)", "equivalent_wavevectors": 6, "frequency_cm-1": 79, "speed_km_per_s": 7.2, "lifetime_ps": 5.2, "percent_of_heat": 3.5}, {"branch": 2, "at": "q = (0, 1/11, 1/3)", "equivalent_wavevectors": 6, "frequency_cm-1": 45, "speed_km_per_s": 4.2, "lifetime_ps": 13, "percent_of_heat": 3.1}, {"branch": 1, "at": "q = (0, 1/11, 1/3)", "equivalent_wavevectors": 6, "frequency_cm-1": 43, "speed_km_per_s": 4.2, "lifetime_ps": 10, "percent_of_heat": 2.4}, {"branch": 3, "at": "q = (0, 1/11, 1/3)", "equivalent_wavevectors": 6, "frequency_cm-1": 75, "speed_km_per_s": 6.7, "lifetime_ps": 3.6, "percent_of_heat": 2.1}], "heat_capacity_weighted_anharmonic_linewidth_percent_of_frequency": 6.1, "cubic_forces_at_classical_thermal_displacements_percent_of_harmonic": 21, "four_phonon_percent_of_heat_carrying_phonons_scattering": 13, "tunnelling_percent_of_conductivity": 24}, "ground_state": {"method": "r²SCAN+U", "program": "dft", "energy_above_hull_meV_per_atom": 63, "magnetic_order": "antiferromagnetic"}, "notes_on_the_results": {"notes": ["The conductivity would be 12% higher without four-phonon scattering, and unchanged in the relaxation-time approximation.", "Our own correction for the longest sound waves, which phono3py's mesh samples poorly, gives 12% of the conductivity.", "The grains' walls are taken to scatter every phonon. The conductivity in grains includes 0.90 W/(m K) of tunnelling, which was calculated again with the walls' scattering added to the modes' widths.", "Tunnelling isn't calculated again for the mean values without four-phonon scattering and with one isotope of each element, but is held at 0.90 W/(m K).", "By the fitted force constants, the lowest optical mode at Γ is 148 cm⁻¹, moving the atoms mostly along c, with 52% of its kinetic energy on Ga (29% on Ga1 and 22% on Ga2), 28% on Co and 14% on Ti; and the lowest mode of the waves that double the cell, at q = (0, 1/2, 1), is 110 cm⁻¹, with 53% of its kinetic energy on Ga (32% on Ga1 and 21% on Ga2), 19% on Ti, 14% on Co and 14% on O. A mode can be low because its atoms are heavy, so these shares needn't show which atom is held most loosely.", "At 600 K its phonons are strongly damped. Heat then also shifts their frequencies, which is left out, and can change the value by a third or more.", "A separate calculation of its harmonic spectrum, by frozen waves, found no imaginary mode at its own wavevectors."]}, "run_times": {"this_property": ["Drawing of randomly displaced supercells: 2 s on 4 vCPUs (AMD EPYC).", "r²SCAN+U single point, 74 runs (spin-polarised): from 17 s (60 atoms, 2×2×2 k-mesh) to 2.2 min (80 atoms, 2×2×2 k-mesh) on 16 vCPUs, summing to 62 min.", "PBEsol+U single point, 4 runs (20 atoms, spin-polarised): from 10 s (32 k-points, light settings) to 15 s (49 k-points) on 4 vCPUs (Intel Xeon), summing to 50 s.", "PBEsol+U single point (20 atoms, 242 k-points, spin-polarised): 20 s on 16 vCPUs (Intel Xeon).", "PBEsol+U search for the lowest filling of the orbitals, 2 runs (20 atoms, 16 k-points, spin-polarised, light settings): 8 to 65 s each on 4 vCPUs (Intel Xeon).", "PBEsol+U relaxation (20 atoms, 49 k-points, spin-polarised, 7 steps): 12 s on 16 vCPUs (Intel Xeon).", "PBEsol+U single point with band energies, 3 runs (20 atoms, 242 k-points, spin-polarised): from 9 s (bands at 21 k-points) to 13 s (bands at 47 k-points) on 16 vCPUs (AMD EPYC), summing to 34 s.", "PBEsol+U DFPT permittivity and Born charges with their ground state (20 atoms, 81 k-points, further k-points of its own for the field's response, spin-polarised): 43 s on 16 vCPUs (AMD EPYC).", "phono3py and FourPhonon, phonon Boltzmann transport with three-phonon scattering and randomly sampled four-phonon processes, after a fit of force constants to given forces (10 atoms, 1,089 three-phonon q-points): 5.0 min on 16 vCPUs (AMD EPYC).", "Together these used 18 vCPU-hours."]}}